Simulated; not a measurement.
{"formula": "VAlB", "space_group": "Cmcm", "property": "orbital make-up of the electronic states", "method": {"name": "r²SCAN, with Löwdin's projections of the states", "program": "our DFT code", "known_error": "In our tests on 61 crystals, our DFT code and VASP agreed within 0.05 eV on a centre and 1 point on a share nine times in ten, but another choice of orbitals often changes a share by 10 to 60% of itself, and typically moves a centre by 0.1 eV, or by 0.3 for an early metal's d and 0.7 for a metal's p."}, "notes": ["Our DFT code projects the states on free atoms' orbitals, made orthogonal by Löwdin's method, and our own script averages over energy, so counts and shares are approximate.", "A shell's centre is the mean energy of the middle 80% of its filled states, over all its element's atoms, and its marks are the means around their 10% and 90% points. Its count includes its share of the bonds, so a formally empty shell has one too.", "Energies are from the Fermi level, and states are counted down to −17 eV. A shell may have gaps between its marks, so its centre is a mean and needn't be a level. Weight in a distant band can pull a mark far out, and the centre too.", "Densities of states are of both spins, and are converged to about 5%, except beside narrow peaks and in dips. Those at the Fermi level are averaged over about 0.1 eV, so beside a steep edge they take in its tail.", "The rest of the states lies in shells that aren't named, such as most elements' outer s, or in no orbital, as between the atoms. Most metals' empty p shells aren't projected on, so their neighbours' counts and shares take in part of that weight."], "caution": "The crystal's structure or ground state is in some doubt; see the notes after the results.", "values": {"filled_shells": {"V 3d": {"electrons_per_atom": 4.0, "centre_eV": -2.14, "lower_mark_eV": -5.9, "upper_mark_eV": -0.3}, "Al 3p": {"electrons_per_atom": 2.2, "centre_eV": -4.13, "lower_mark_eV": -8.7, "upper_mark_eV": -1.0}, "B 2p": {"electrons_per_atom": 2.6, "centre_eV": -4.89, "lower_mark_eV": -9.2, "upper_mark_eV": -2.1}}, "states_at_the_fermi_level_per_eV_per_atom": 0.52, "mean_states_per_eV_per_atom_in_ranges_from_the_fermi_level": {"−1.5 to 0 eV": 0.52, "−0.3 to 0 eV": 0.61, "0 to 0.3 eV": 0.41, "0 to 1.5 eV": 0.35}, "shares_at_the_fermi_level_percent": {"V 3d": 83, "Al 3p": 9, "B 2p": 3, "the rest": 5}, "states_at_the_fermi_level_per_eV_per_atom_of_its_element": {"V 3d": 1.29, "Al 3p": 0.13, "B 2p": 0.053}}, "structure": {"cell": {"a": 3.075, "b": 14.08, "c": 3.002}, "sites": [["V", "4c", 0, 0.0834, 0.25], ["Al", "4c", 0, 0.3063, 0.25], ["B", "4c", 0, 0.4677, 0.25]], "relaxed_in": "r²SCAN", "starting_structure": "a calculated one from the Alexandria database"}, "ground_state": {"method": "r²SCAN", "program": "our DFT code", "energy_above_hull_meV_per_atom": 45, "magnetic_order": "ferromagnetic", "kind_of_order_is_decided_in_this_method": false}, "notes_on_the_results": {"notes": ["Within 1.5 eV of the Fermi level the density of states, per eV and atom and averaged over about 0.1 eV, is highest (0.66) at −1.45 eV. Within 1.5 eV of the Fermi level it is lowest (0.27) at +0.80 eV.", "The remaining notes are on the crystal's structure and ground state.", "The magnetic order is undecided, since the lowest states are too close to rank with confidence. DFT often gives a metal weak moments that the real one lacks, so this one's may not be real."]}, "run_times": {"this_property": ["Our DFT code, r²SCAN single point with density of states (6 atoms, 12×12×12 k-mesh, 22×22×22 k-mesh for the density of states, spin-polarised): 44 s on 16 vCPUs (AMD EPYC)."]}}